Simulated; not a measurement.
{"formula": "Sn(SeO3)2", "space_group": "Pa-3", "property": "electronic permittivity and Born charges", "method": {"name": "HSE06 perturbation theory, with the ions held, on the structure from r²SCAN", "program": "dft", "known_error": "In our tests of HSE06 on 19 crystals without moments, the electronic permittivity was typically 2% from the measured one, and at worst 35% too low."}, "notes": ["The indices and the reflectance, at normal incidence, hold well below the gap and above the vibrations, and the polarisability is by Clausius and Mossotti's relation.", "Tensors have x along a and y in the plane of a and b, and a Born tensor is that of the atom at its site's listed position, with a row for each direction of the field.", "The structure's stability wasn't tested in HSE06.", "The values leave out spin–orbit coupling.", "The remaining notes are on the crystal's structure and ground state.", "The gap in r²SCAN is typically 20 to 30% too narrow, by our tests."], "values": {"electronic_permittivity": 3.12, "refractive_index": 1.77, "principal_refractive_indices": [1.768, 1.768, 1.768], "birefringence": 0.0, "reflectance_below_the_gap": 0.077, "electronic_polarisability_Å3_per_formula_unit": 13.8, "electronic_permittivity_tensor": [[3.12, 0, 0], [0, 3.12, 0], [0, 0, 3.12]], "born_charges_e": [{"site": "Sn", "mean": 4.67, "tensor": [[4.67, -0.79, 0.49], [0.49, 4.67, -0.79], [-0.79, 0.49, 4.67]]}, {"site": "Se", "mean": 2.85, "tensor": [[2.85, -0.63, -0.65], [-0.65, 2.85, -0.63], [-0.63, -0.65, 2.85]]}, {"site": "O", "mean": -1.73, "tensor": [[-1.47, -0.61, 0.53], [-0.96, -2.15, 0.99], [0.63, 0.67, -1.57]]}]}, "structure": {"cell": {"a": 8.226}, "sites": [["Sn", "4a", 0, 0, 0], ["Se", "8c", 0.3332, 0.3332, 0.3332], ["O", "24d", 0.0332, 0.7446, 0.465]], "relaxed_in": "r²SCAN", "starting_structure": "a calculated one from the Materials Project"}, "ground_state": {"method": "r²SCAN", "program": "dft", "energy_above_hull_meV_per_atom": 0, "magnetic_order": "none"}, "run_times": {"this_property": ["HSE06 single point (36 atoms, 4 k-points): 8 s on 16 vCPUs (AMD EPYC).", "HSE06 DFPT permittivity and Born charges with their ground state (36 atoms, 4 k-points, further k-points of its own for the field's response): 70 s on 16 vCPUs (AMD EPYC).", "Together these used 21 vCPU-minutes."]}}